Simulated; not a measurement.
{"formula": "AuAlSe2", "space_group": "Ibam", "property": "point defect", "of": {"defect": "Ba on Au's site"}, "method": {"name": "r²SCAN+rVV10 supercell at one k-point, searched from several starting structures in PBEsol, corrected for its size, and set against HSE06's band edges", "program": "VASP 6.6.1, with our DFT code for the band edges and the permittivity, and pydefect 0.10.1 for the correction"}, "notes": ["Charges from +1 to −1 were calculated, in a supercell of 48 atoms whose images lie 11.3 Å apart. There, at one mean-value k-point, away from Γ, VASP relaxed eleven defect structures with PBEsol, and then, with r²SCAN+rVV10, the best at each charge that the defect held. A relaxation stops, often at its first step in the second functional, once it is predicted to gain under 4 meV more in the first or 8 meV in the second, and that gain is counted. One that runs out of steps may have up to 50 meV left. The size correction (after Kumagai and Oba) uses a static permittivity of 5.9 to 9.5 by axis.", "Only the nearest neighbours are listed, so longer bonds may be left out.", "The remaining notes are on the crystal's structure and ground state.", "The gap in r²SCAN+rVV10 is typically 20 to 30% too narrow, by our tests.", "With spin–orbit coupling a gap in r²SCAN+rVV10 is usually too narrow, so it needn't be nearer the real one than the gap without."], "caution": "Some of these results are doubtful; see the notes after them.", "structure": {"cell": {"a": 6.598, "b": 9.407, "c": 6.189}, "sites": [["Au", "4c", 0, 0, 0], ["Al", "4b", 0.5, 0, 0.25], ["Se", "8j", 0.1911, 0.3551, 0]], "relaxed_in": "r²SCAN+rVV10", "starting_structure": "a guess, made by putting other elements into another crystal's structure, and relaxing or resizing it with learned potentials"}, "values": {"host_band_gap_eV": 2.03, "stable_charges": null, "transition_levels": [{"charges": "+1/0", "above_valence_band_eV": null, "below_conduction_band_eV": null}, {"charges": "0/-1", "above_valence_band_eV": null, "below_conduction_band_eV": null}], "formation_energy_with_fermi_level_at_valence_band_top_eV": {"+1": 2.26, "0": null, "-1": 4.8}, "formation_energy_with_fermi_level_in_mid_gap_eV": null, "growth_for_these_energies": {"favours_the_defect": "most", "chemical_potentials_from_elements_at_0_K_eV": {"Ba": -5.46, "Au": 0.0}, "in_equilibrium_with": ["solid AuSe from the Materials Project", "solid Al₂Se₃ (structure by analogy)", "solid BaAl₂Se₄ from the Materials Project"]}, "unpaired_electrons": {"+1": 0, "0": 1, "-1": 0}}, "ground_state": {"method": "r²SCAN+rVV10", "program": "our DFT code", "energy_above_hull_meV_per_atom": 1, "magnetic_order": "none"}, "notes_on_the_results": {"notes": ["Aligned by the mean electrostatic potential, HSE06's valence-band top lies 0.30 eV below r²SCAN+rVV10's, and its conduction-band bottom 0.14 eV above r²SCAN+rVV10's, whose gap is 1.60 eV with the supercell's settings. These values leave out spin–orbit coupling, which narrows the ground state's gap by 0.13 eV. Unless it is said below, a deep level stays put while those edges move, so its depth changes by that edge's shift.", "At a charge of +1, it has 5 Se at 2.96 to 3.51 Å and 2 Au at 3.32 Å, where Au had 2 Se at 2.45 Å and 2 Au at 3.09 Å, and lies 0.7 Å off the site. At a charge of −1, it has 6 Se at 3.06 to 3.65 Å, 1 Au at 3.07 Å and 2 Al at 3.60 to 3.63 Å, where Au had 3 Se at 2.45 to 3.57 Å, 1 Au at 3.09 Å and 2 Al at 3.64 Å, and lies 1.2 Å off the site, and one Au atom has moved 1.3 Å away from the defect's site. At a charge of 0 the defect has the localised electron. 31% of its orbital is on one Au, with 28% in all on two Se and 8% on another Au nearby. The first Au's 2 bonds to Se, of 2.46 Å, lengthen by between 0.30 and 0.34 Å. The angle between those two bonds closes from 171° to 130°.", "The following capture's numbers are only for information, and aren't settled, since the energy of one of its two charges isn't. At a charge of 0 the defect can capture a hole from the valence-band top, which frees 1.24 eV. The atoms then move, by 23.1 amu^½ Å in mass-weighted distance, and give 0.87 eV to phonons, so the emission peaks at 0.37 eV. Of that relaxation, 0.07 eV is the correction for the cell's size, mostly for the ions' polarisation beyond it. The motion and its forces are only those within the cell. By the forces that set off that motion, the phonons' mean energy is 16 meV, and so the Huang–Rhys factor is 55. That makes the band 0.28 eV wide at half its height in the cold, and 0.51 eV at 300 K. The two states' parabolas cross 0.04 eV up, which is the classical barrier to capture without light. Any error in HSE06's gap passes into these energies.", "At a charge of −1 at least one starting structure didn't settle, or rearranged the whole cell, and is left out.", "At a charge of 0 the electron is loosely trapped. In our tests such ones came out up to 1.1 eV deeper than in HSE06, so that charge's energy and levels aren't settled. That charge may be the lowest in mid-gap, so the energy there isn't settled.", "These numbers aren't settled, and are only for information. The charges that came out stable are +1, 0 and −1. With the Fermi level at the valence-band top, the formation energy came out at 3.51 eV at a charge of 0. A localised carrier's energy is from an orbital of the distorted cell without it, and moves with its band edge from r²SCAN to HSE06. Counted from the valence-band top, the runs put the level (+1/0) at 1.25 eV and the level (0/−1) at 1.29 eV. In mid-gap the formation energy came out at 3.28 eV.", "The remaining notes are on the crystal's structure and ground state.", "Only estimates put some other structures of this formula higher, so one may still be lower. They rest partly on a stored DFT result in our DFT code's r²SCAN+D4, shifted by a fit to the scale of our DFT code's r²SCAN+rVV10, and partly on a structure that a learned potential relaxed, and DFT didn't."], "on_the_method": {"known_error": "Twenty donors' levels were 0.15 eV from measured ones on average, but the seven deeper than 0.1 eV were 0.4 off and the worst 1.4; formation energies were 0.5 eV off for Schottky and Frenkel pairs, nearly all in halides, and a like calculation of neutral oxygen vacancies was 0.8 eV off."}}, "run_times": {"this_property": ["Our DFT code, r²SCAN single point, 2 runs (8 atoms): 5 s (48 k-points) and 9 s (192 k-points) on 4 vCPUs (AMD EPYC).", "Our DFT code, r²SCAN single point with band energies, 5 runs (8 atoms, 48 k-points): from 5 s (bands at 7 k-points) to 16 s (bands at 76 k-points) on 4 vCPUs (AMD EPYC), summing to 38 s.", "Our DFT code, HSE06 single point with band energies (8 atoms, 48 k-points, bands at 2 k-points): 20 s on 16 vCPUs (AMD EPYC).", "Our DFT code, r²SCAN single point with band energies (8 atoms, 5×5×5 k-mesh, bands at 4 k-points): 9 s on 4 vCPUs (Intel Xeon).", "Our DFT code, r²SCAN DFPT Γ-point phonons, permittivity and Born charges with their ground state (8 atoms, 72 k-points, further k-points of its own for the field's response): 40 s on 16 vCPUs (Intel Xeon).", "pydefect, finite-size charge corrections, 13 runs: 2 to 4 s each on 4 vCPUs (Intel Xeon), summing to 40 s.", "Its runs, timed or not, include those on the perfect crystal, and any on an element, but not those behind its hull of competing phases."]}}